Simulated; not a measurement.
{"formula": "Au2ZnSn2", "space_group": "P2_1/m", "property": "orbital make-up of the electronic states", "method": {"name": "r²SCAN, with Löwdin's projections of the states", "program": "our DFT code", "known_error": "In our tests on 61 crystals, our DFT code and VASP agreed within 0.05 eV on a centre and 1 point on a share nine times in ten, but another choice of orbitals often changes a share by 10 to 60% of itself, and typically moves a centre by 0.1 eV, or by 0.3 for an early metal's d and 0.7 for a metal's p."}, "notes": ["Our DFT code projects the states on free atoms' orbitals, made orthogonal by Löwdin's method, and our own script averages over energy, so counts and shares are approximate.", "A shell's centre is the mean energy of the middle 80% of its filled states, over all its element's atoms, and its marks are the means around their 10% and 90% points. Its count includes its share of the bonds, so a formally empty shell has one too.", "In our tests against measurement (in arXiv:1505.05245 and arXiv:2007.11150), r²SCAN put the d states of Zn and Cd 1.6 to 3.2 eV too high.", "Energies are from the Fermi level, and states are counted down to −12 eV, or −17 for Zn 3d, Sn 5s and Sn 5p. A shell may have gaps between its marks, so its centre is a mean and needn't be a level. Weight in a distant band can pull a mark far out, and the centre too.", "Densities of states are of both spins, and are converged to about 5%, except beside narrow peaks and in dips. Those at the Fermi level are averaged over about 0.1 eV, so beside a steep edge they take in its tail.", "The rest of the states lies in shells that aren't named, such as most elements' outer s, or in no orbital, as between the atoms. Most metals' empty p shells aren't projected on, so their neighbours' counts and shares take in part of that weight.", "These states are calculated without spin–orbit coupling, which would split Au 5d and Sn 5p."], "values": {"filled_shells": {"Au 5d": {"electrons_per_atom": 9.7, "centre_eV": -5.11, "lower_mark_eV": -6.6, "upper_mark_eV": -3.7}, "Zn 3d": {"electrons_per_atom": 10.0, "centre_eV": -7.83, "lower_mark_eV": -8.3, "upper_mark_eV": -6.9}, "Sn 5s": {"electrons_per_atom": 1.7, "centre_eV": -6.97, "lower_mark_eV": -9.9, "upper_mark_eV": -1.8}, "Sn 5p": {"electrons_per_atom": 2.7, "centre_eV": -3.49, "lower_mark_eV": -7.7, "upper_mark_eV": -0.6}}, "states_at_the_fermi_level_per_eV_per_atom": 0.34, "mean_states_per_eV_per_atom_in_ranges_from_the_fermi_level": {"−1.5 to 0 eV": 0.37, "−0.3 to 0 eV": 0.35, "0 to 0.3 eV": 0.36, "0 to 1.5 eV": 0.36}, "shares_at_the_fermi_level_percent": {"Sn 5p": 51, "Sn 5s": 10, "Au 5d": 10, "the rest": 28}, "states_at_the_fermi_level_per_eV_per_atom_of_its_element": {"Au 5d": 0.087, "Zn 3d": 0.006, "Sn 5s": 0.088, "Sn 5p": 0.44}}, "structure": {"cell": {"a": 5.831, "b": 4.111, "c": 8.783, "beta": 92.19}, "sites": [["Au", "2e", 0.0647, 0.25, 0.2323], ["Au", "2e", 0.2831, 0.25, 0.6622], ["Zn", "2e", 0.0876, 0.25, 0.9311], ["Sn", "2e", 0.5222, 0.25, 0.1428], ["Sn", "2e", 0.7437, 0.25, 0.57]], "relaxed_in": "r²SCAN", "starting_structure": "a calculated one from the Alexandria database"}, "ground_state": {"method": "r²SCAN", "program": "our DFT code", "energy_above_hull_meV_per_atom": 80, "magnetic_order": "none"}, "notes_on_the_results": {"notes": ["Within 1.5 eV of the Fermi level the density of states, per eV and atom and averaged over about 0.1 eV, is highest (0.40) at −1.20 eV. Within 1.5 eV of the Fermi level it is lowest (0.33) at −0.30 eV."]}, "run_times": {"this_property": ["Our DFT code, r²SCAN single point with density of states (10 atoms, 216 k-points, 1,408-point k-mesh for the density of states): 43 s on 16 vCPUs (AMD EPYC)."]}}